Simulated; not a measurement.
{"formula": "TmCd3", "space_group": "Cmcm", "property": "surface energy and work function", "of": {"face": "(0 1 0)", "termination": "Cd, with Tm at 0.48 Å beneath it as cut"}, "method": {"name": "r²SCAN on a slab", "program": "our DFT code", "known_error": "In our r²SCAN tests, work functions were 0.2 eV too low on average and up to 0.7 (37 faces of 16 crystals), and five elements' mean surface energies within 21% of measurement; compounds' are untested."}, "notes": ["The surface stress is rough: in our test on one face of a metal, it went from 0.8 to 1.9 N/m with the mesh and the thickness.", "The cut breaks 23.6 Tm–Cd (3.14 to 3.28 Å) and 11.8 Cd–Cd (3.16 Å) bonds per nm², for the two new faces together.", "The slab is bare and stoichiometric. A learned potential (PET-OMat) chose its cut and starting positions, from which r²SCAN relaxed it. A reconstruction may have been missed, and no other thickness was tried.", "The remaining notes are on the crystal's structure and ground state.", "Tm is calculated as trivalent, with its 4f electrons held in the core, so their moment and levels are left out. Its PAW file is pslibrary's, regenerated with an added f projector that was set by agreement with VASP."], "caution": "The crystal's structure or ground state is in some doubt; see the notes after the results.", "values": {"surface_energy_J_per_m2": 0.94, "work_function_eV": 3.63, "tensile_surface_stress_averaged_over_directions_N_per_m": 0.6, "outer_atoms_move_out_from_slab_middle_A": {"Cd": -0.09}}, "structure": {"cell": {"a": 7.092, "b": 10.674, "c": 4.785}, "sites": [["Tm", "4c", 0, 0.1325, 0.25], ["Cd", "4c", 0, 0.677, 0.25], ["Cd", "8g", 0.2149, 0.4047, 0.25]], "relaxed_in": "r²SCAN", "starting_structure": "a measured one from the Crystallography Open Database", "slab": {"atoms": 24, "thickness_A": 16.0, "surface_cell": {"a": 4.78, "b": 7.09, "gamma": 90.0}}}, "ground_state": {"method": "r²SCAN", "program": "our DFT code", "energy_above_hull_meV_per_atom": 0, "magnetic_order_without_4f_moments": "none"}, "notes_on_the_results": {"notes": ["Another cut of this face gives 0.98 J/m².", "The remaining notes are on the crystal's structure and ground state.", "Only estimates put some other structures of this formula higher, so one may still be lower. They rest on stored DFT results in VASP's r²SCAN, shifted by a fit to the scale of our DFT code's r²SCAN. Only the shift depends on structures that a learned potential relaxed."]}, "run_times": {"this_property": ["The learned potential PET-OMat, first guess at the structure, which DFT may not use (8 atoms): 9 s on 4 vCPUs (AMD EPYC).", "The learned potential PET-OMat, screening and relaxations of candidate slabs, 3 runs (at most 112 atoms): from 24 s (1 face) to 2.0 min (12 faces) on 16 vCPUs (AMD EPYC), summing to 3.1 min.", "Our DFT code, r²SCAN relaxation in a fixed cell, 4 runs (24 atoms, cell with vacuum): from 34 s to 47 s (both of those: 48 k-points, 4 steps) on 16 vCPUs (AMD EPYC), summing to 2.5 min.", "Our DFT code, r²SCAN single point, 7 runs: from 18 s (8 atoms, 1,134 k-points) to 51 s (24 atoms, 96 k-points, cell with vacuum) on 16 vCPUs (AMD EPYC), summing to 4.3 min.", "Together these used 2.7 vCPU-hours.", "These runs were for 4 cuts of its faces together."]}}